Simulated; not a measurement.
{"material": "amorphous Al₆₂La₃₈ oxide", "family": "amorphous high-κ oxides", "design": {"base": "Al", "second": "La", "second_percent": 38, "third": null, "third_percent": 0, "fourth": null, "fourth_percent": 0, "nitrogen": 0}, "nominal_atomic_percent": {"Al": 24.8, "La": 15.2, "O": 60.0}, "method": "One cell of this glass, which learned potentials quenched from the melt and DFT then relaxed. One cell's values scatter about the glass's. Springs kept the hot anions from pairing. So fast a quench leaves more disorder than a real glass has, and the composition may really crystallise or unmix. VASP then calculated the cells in r²SCAN+rVV10 at one k-point, without spin. A cell counts as relaxed if no force is over 0.15 eV/Å. A learned potential proposes how the ions follow a strain or a field, and directions in which it slides are pinned. That can leave one cell's modulus a fifth too high. The moduli are Voigt's averages, an upper bound. Neighbours are counted within 1.32 times the cation's usual distance to its three nearest anions, and their means are over the cations. The mean bond length averages each kind of bond's median. The formation energy is from the elements' crystals and molecules, whose runs had their own cutoff and k-meshes, with no correction. The electrons' responses are plain r²SCAN's. The spectrum is of independent electrons on a finer mesh, with the empty bands raised by HSE06's shift. Tauc's line is fitted where α is 30,000 to 200,000 per cm, and no gap is given where it ends well below the cells' lowest transitions. The index is at 633 nm, from ε∞ in a finite field, with that spectrum's dispersion.", "check_against_measurements": {"summary": "Against measurements on dense films and bulk glasses of oxides and oxynitrides, this method's mean error, and its root-mean-square error in a change, were: density 1% low and 5% (45 cases); Young's modulus 18% low and 21% (29 cases); index 1% high and 3% (34 cases); dielectric constant κ 3% low and 37% (76 cases); Tauc gap 13% low and 23% (31 cases, and 1 with no value). Over amorphous materials of all sorts, they were 1% high and 2% for 50 bond lengths, and 1% high and 13% for 53 coordination numbers. No formation energy or thermal conductivity was compared.", "properties": {"density": {"bar": "met", "least_change_taken_as_resolved": "12%"}, "Young's modulus": {"bar": "missed, with an error in a change of 21% (23% among films), against a bar of 11% and 64% for predicting no change", "least_change_taken_as_resolved": "26%"}, "refractive index": {"bar": "missed, with an error in a change of 4.1% among films, against a bar of 3.5% and 19% for predicting no change", "least_change_taken_as_resolved": "7%"}, "dielectric constant κ": {"bar": "missed, with an error in a change of 37% (45% among films), against a bar of 15% and 90% for predicting no change", "least_change_taken_as_resolved": "57%"}, "Tauc gap": {"bar": "missed, with an error in a change of 23%, against a bar of 9% and 39% for predicting no change", "least_change_taken_as_resolved": "26%"}, "mean bond length": {"bar": "missed, with an error in a change of 2.7% among films, against a bar of 2% and 22% for predicting no change", "least_change_taken_as_resolved": "4%"}, "mean coordination number": {"bar": "missed, with an error in a change of 13% (15% among films), against a bar of 10% and 69% for predicting no change", "least_change_taken_as_resolved": "17%"}}}, "atoms_in_the_cell": {"Al": 25, "La": 15, "O": 60}, "density_g_per_cm3": 4.606, "youngs_modulus_gpa": 102.097, "mean_coordination": 5.225, "mean_bond_length_angstrom": 2.161, "formation_energy_ev_per_atom": -3.461, "static_dielectric_constant": 14.991, "refractive_index": 1.839, "tauc_gap_ev": 5.94, "bulk_modulus_gpa": 88.32, "shear_modulus_gpa": 39.048, "electronic_dielectric_constant": 3.312, "hse06_gap_between_levels_at_gamma_ev": 5.077, "failures": [], "structure_from_the_learned_potential": {"cubic_cell_side_angstrom": 11.005, "positions_angstrom": {"Al": [[10.575, 3.034, 9.601], [9.224, 7.519, 7.006], [8.376, 4.722, 7.617], [9.871, 5.597, 0.228], [9.857, 8.182, 4.246], [1.671, 0.706, 9.595], [1.027, 6.271, 2.031], [9.202, 1.912, 1.281], [4.637, 3.382, 1.741], [4.274, 8.518, 9.743], [0.689, 1.665, 4.767], [6.952, 2.751, 3.133], [8.442, 0.15, 8.726], [10.459, 10.718, 3.265], [7.121, 5.35, 1.627], [9.714, 2.506, 6.927], [6.57, 2.822, 5.966], [7.778, 8.406, 2.496], [4.942, 9.208, 3.765], [1.488, 7.869, 4.374], [3.907, 8.473, 6.462], [3.852, 2.437, 10.097], [2.507, 4.426, 3.985], [1.809, 4.897, 10.299], [9.565, 9.896, 0.441]], "La": [[6.989, 3.185, 10.219], [5.279, 0.123, 8.136], [4.7, 5.324, 8.018], [9.758, 4.844, 3.814], [6.337, 6.369, 4.884], [1.997, 9.919, 1.66], [0.767, 8.054, 9.75], [7.442, 7.618, 9.918], [3.777, 1.032, 4.649], [0.792, 5.487, 6.818], [7.849, 10.715, 5.212], [0.4, 10.111, 6.721], [1.273, 2.637, 1.696], [4.177, 6.697, 1.377], [6.095, 10.925, 0.942]], "O": [[10.31, 6.222, 1.8], [0.116, 4.375, 10.667], [9.365, 8.836, 5.826], [1.136, 10.215, 8.876], [7.355, 4.505, 3.167], [7.405, 10.581, 7.396], [0.95, 2.206, 9.07], [5.681, 4.582, 0.968], [9.364, 2.279, 10.581], [4.947, 6.888, 9.911], [10.125, 0.545, 4.824], [8.005, 3.077, 6.979], [2.12, 5.582, 8.739], [9.735, 6.838, 10.06], [4.735, 7.503, 3.552], [4.092, 10.399, 2.783], [5.915, 4.436, 5.991], [0.051, 9.028, 0.728], [9.046, 5.79, 6.383], [5.224, 2.474, 3.147], [9.813, 0.292, 1.571], [9.113, 9.504, 3.272], [10.761, 3.048, 5.604], [3.581, 4.529, 2.572], [9.26, 9.976, 9.72], [0.447, 9.252, 3.912], [2.276, 8.345, 5.828], [4.793, 2.04, 0.55], [7.524, 2.108, 4.621], [1.765, 0.721, 5.834], [2.095, 7.453, 2.782], [7.986, 9.232, 0.911], [9.955, 3.896, 8.165], [0.048, 6.846, 4.655], [2.577, 5.212, 5.508], [10.902, 7.596, 7.579], [0.959, 0.742, 3.112], [3.4, 0.948, 9.33], [5.398, 1.558, 6.232], [7.16, 5.096, 8.772], [2.134, 2.705, 4.101], [7.485, 1.958, 1.648], [9.679, 0.953, 7.679], [7.083, 0.885, 9.702], [8.314, 4.875, 0.477], [6.765, 7.047, 1.672], [1.055, 4.828, 3.042], [10.065, 2.994, 2.333], [7.721, 7.704, 7.782], [4.728, 9.733, 5.458], [1.851, 6.176, 0.485], [1.633, 0.773, 0.363], [4.879, 7.032, 6.487], [3.875, 9.045, 8.122], [6.587, 9.541, 3.27], [4.969, 3.18, 8.989], [8.437, 7.166, 3.731], [3.069, 8.608, 0.006], [2.834, 3.629, 10.896], [5.617, 9.565, 10.186]]}}, "structure_relaxed_by_dft": {"cubic_cell_side_angstrom": 11.026, "positions_angstrom": {"Al": [[10.59, 3.031, 9.624], [9.257, 7.523, 7.024], [8.399, 4.722, 7.626], [9.887, 5.599, 0.231], [9.878, 8.193, 4.263], [1.695, 0.691, 9.624], [1.011, 6.289, 2.027], [9.203, 1.909, 1.288], [4.632, 3.4, 1.733], [4.297, 8.551, 9.773], [0.685, 1.672, 4.756], [6.954, 2.751, 3.137], [8.461, 0.148, 8.736], [10.473, 10.731, 3.269], [7.135, 5.365, 1.63], [9.734, 2.501, 6.922], [6.582, 2.826, 5.981], [7.788, 8.423, 2.518], [4.951, 9.251, 3.768], [1.494, 7.871, 4.388], [3.921, 8.506, 6.472], [3.856, 2.458, 10.116], [2.494, 4.431, 3.97], [1.809, 4.897, 10.326], [9.581, 9.912, 0.45]], "La": [[6.991, 3.202, 10.237], [5.299, 0.124, 8.154], [4.741, 5.361, 8.044], [9.78, 4.849, 3.82], [6.306, 6.371, 4.844], [2.001, 9.912, 1.693], [0.776, 8.069, 9.777], [7.48, 7.639, 9.95], [3.783, 1.06, 4.67], [0.792, 5.483, 6.843], [7.885, 10.737, 5.232], [0.419, 10.125, 6.725], [1.24, 2.603, 1.669], [4.165, 6.699, 1.36], [6.085, 10.955, 0.965]], "O": [[10.313, 6.232, 1.807], [0.109, 4.381, 10.685], [9.393, 8.845, 5.848], [1.143, 10.233, 8.89], [7.376, 4.502, 3.163], [7.428, 10.59, 7.408], [0.964, 2.204, 9.148], [5.692, 4.595, 0.974], [9.38, 2.285, 10.613], [4.967, 6.917, 9.933], [10.15, 0.557, 4.826], [8.027, 3.078, 6.978], [2.137, 5.573, 8.76], [9.769, 6.85, 10.084], [4.712, 7.553, 3.53], [4.119, 10.448, 2.772], [5.944, 4.448, 5.995], [0.048, 9.045, 0.735], [9.094, 5.791, 6.406], [5.22, 2.486, 3.14], [9.824, 0.291, 1.576], [9.132, 9.516, 3.287], [10.787, 3.061, 5.604], [3.605, 4.563, 2.588], [9.265, 10.002, 9.752], [0.446, 9.262, 3.929], [2.287, 8.375, 5.837], [4.813, 2.054, 0.54], [7.513, 2.098, 4.626], [1.764, 0.736, 5.834], [2.08, 7.466, 2.781], [8.012, 9.23, 0.928], [9.976, 3.878, 8.18], [0.047, 6.853, 4.664], [2.545, 5.214, 5.499], [10.94, 7.612, 7.6], [0.957, 0.724, 3.112], [3.416, 0.971, 9.332], [5.408, 1.563, 6.254], [7.184, 5.09, 8.788], [2.125, 2.703, 4.064], [7.486, 1.95, 1.649], [9.701, 0.949, 7.689], [7.103, 0.905, 9.689], [8.319, 4.898, 0.467], [6.767, 7.059, 1.713], [1.053, 4.833, 3.018], [10.065, 2.986, 2.351], [7.76, 7.712, 7.816], [4.724, 9.773, 5.46], [1.83, 6.194, 0.475], [1.69, 0.739, 0.374], [4.905, 7.071, 6.477], [3.9, 9.067, 8.141], [6.608, 9.564, 3.303], [4.965, 3.228, 9.014], [8.445, 7.182, 3.762], [3.089, 8.632, 0.017], [2.846, 3.642, 10.956], [5.635, 9.601, 10.228]]}}, "run_times": ["melt and quench on the learned potential PET-MAD-S 1.6 (with VASP's single points, to correct its pressure), 6 runs (100 atoms): 4,019 to 7,472 s each on 4 vCPUs (AMD EPYC, Intel Xeon).", "r²SCAN+rVV10 relaxation in VASP, 6 runs (100 atoms): 420 to 933 s each on 16 vCPUs (AMD EPYC, Intel Xeon).", "r²SCAN response to a field in VASP, 4 runs (100 atoms): 1,491 to 2,165 s each on 16 vCPUs (AMD EPYC, Intel Xeon).", "r²SCAN+rVV10 force constants in VASP, 4 runs (100 atoms): 587 to 1,131 s each on 16 vCPUs (AMD EPYC, Intel Xeon).", "r²SCAN+rVV10 elastic constants in VASP, 6 runs (100 atoms): 1,031 to 2,334 s each on 16 vCPUs (AMD EPYC, Intel Xeon).", "HSE06 levels in VASP, 4 runs (100 atoms): 151 to 404 s each on 16 vCPUs (AMD EPYC, Intel Xeon).", "r²SCAN optical spectrum in VASP, 4 runs (100 atoms): 725 to 1,107 s each on 16 vCPUs (AMD EPYC)."]}